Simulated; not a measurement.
{"formula": "Hf2V4Fe3C3", "space_group": "C2/c", "property": "barrier to an atom's migration", "of": {"atom": "V", "mechanism": "interstitial", "path": "the easiest"}, "method": {"name": "a search for hops in the learned potential PET-OMat, which gave no path to be calculated in r²SCAN", "program": "UPET 0.3.1 and ASE 3.30", "known_error": "For self-interstitials in our tests, plain r²SCAN was within 0.06 eV of the measured barrier in four pure metals, and 0.8 eV above it in platinum."}, "notes": ["Within one search, any second potential only recalculates the energies, with no atom moved, and its figures aren't given here.", "The values leave out spin–orbit coupling.", "The remaining notes are on the crystal's structure and ground state.", "r²SCAN puts the magnetic metals Cr, Fe and Co too low in energy beside many of their compounds, so one that has been made can seem unstable, most of all where that element is among its competing phases.", "r²SCAN can give a metal moments that are too large, or that the real one lacks, and can choose the wrong order."], "values": {"barrier_eV": null}, "structure": {"cell": {"a": 8.877, "b": 5.121, "c": 13.171, "beta": 103.18}, "sites": [["Hf", "8f", 0.042, 0.0821, 0.8807], ["V", "8f", 0.1102, 0.4101, 0.0821], ["V", "8f", 0.226, 0.4188, 0.4179], ["Fe", "4e", 0, 0.4227, 0.25], ["Fe", "8f", 0.2465, 0.1621, 0.2501], ["C", "4c", 0.25, 0.25, 0], ["C", "8f", 0.0847, 0.2539, 0.5]], "relaxed_in": "r²SCAN", "starting_structure": "a calculated one from the Open Quantum Materials Database"}, "ground_state": {"method": "r²SCAN", "program": "dft", "energy_above_hull_meV_per_atom": 57, "magnetic_order": "antiferromagnetic"}, "notes_on_the_results": {"notes": ["No barrier is given, since in the learned potential PET-OMat the atoms round the interstitial rearrange too far for it to be followed from site to site, which can be a sign that the crystal itself is unstable. That rests on structures that the potential relaxed and DFT didn't."]}, "run_times": {"this_property": ["The learned potential PET-OMat, relaxations and nudged elastic bands for an interstitial's hops, unfinished (73 atoms): 2.0 min on 16 vCPUs (Intel Xeon)."]}}